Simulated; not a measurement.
{"property": "energy of a planar fault", "host": "Zr", "host_structure": "hcp", "fault": "I2 stacking fault on (0 0 0 1)", "series": ["The I2 stacking fault on (0 0 0 1) in hcp crystals", "Planar faults in hcp Zr"], "definition": "The energy is the excess over the perfect crystal, for each unit of the fault's area.", "method": "r²SCAN, with plane waves and PAW, in a periodic cell of 10 atoms with no vacuum, and one fault in its 26 Å. The stacking defines the structure, so none was searched for. The atoms and the cell relaxed along the normal, keeping the threefold symmetry. The plane waves faded out smoothly about a cutoff of 300 eV, with Gaussian smearing of 0.2 eV, and energies are taken to zero width. It was relaxed on 19×19×3 (generalised) k-points, and its energy is on 34×34×5 (generalised). The DFT code's search for lower electronic states ran on each final structure, and included magnetic ones. PBEsol, RPBE and LDA repeated it as single points on r²SCAN's structures, at 300, 300 and 300 eV. The structures were scaled by 0.986 for PBEsol, 1.007 for RPBE and 0.976 for LDA, which brings the pure host to that functional's own volume. There is no spin–orbit coupling, and no vibration or temperature. Neighbours are listed out to 3.89 Å, or to 1.22 times the nearest one's distance if that is more.", "known_errors": "Against measured intrinsic faults in eight fcc metals, three of them from compilations, the median error was 7% (11 mJ/m²) in r²SCAN, 9% in PBEsol and 21% in RPBE. Other stackings weren't checked, nor any hcp metal but Co. Cells half as long again moved 14 faults' energies by 1.2 mJ/m² (0.5%) on average, and at most by 9 (2.5%). A metal's expansion is an estimate, corrected by the finer mesh's stress and a guessed stiffness, and can differ by 0.05 Å from its relaxed structure's.", "fault_energy_mJ_per_m2": {"r2SCAN": 286, "PBEsol": 207, "RPBE": 230, "LDA": 180}, "agreement": "The methods agree on the sign. They span 106, or 47% of their mean size.", "at_the_fault_r2SCAN": {"energy_for_each_cell_of_the_plane_meV": 162.5, "area_of_that_cell_ang2": 9.12, "on_the_coarser_mesh_mJ_per_m2": 285, "expansion_along_the_normal_ang": 0.04, "before_relaxing_mJ_per_m2": 287, "layers_by_cubic_or_hexagonal_stacking": "hhhhcchhhh", "nearest_inequivalent_atoms": [{"element": "Zr", "height_ang": -3.88, "stacking": "hexagonal", "neighbours_ang": "6 Zr at 3.195, 6 Zr at 3.245"}, {"element": "Zr", "height_ang": -1.29, "stacking": "cubic", "neighbours_ang": "6 Zr at 3.195, 6 Zr at 3.245"}]}, "perfect_crystal_r2SCAN": {"space_group": "P6_3/mmc (194)", "unstrained_cell_to_which_the_indices_refer": {"a_ang": 3.245, "b_ang": 3.245, "c_ang": 5.155, "alpha": 90.0, "beta": 90.0, "gamma": 120.0}, "bulk_modulus_at_fixed_shape_and_sites_GPa": 95, "atoms": [{"element": "Zr", "neighbours_ang": "6 Zr at 3.186, 6 Zr at 3.245"}]}, "structure_r2SCAN": {"space_group": "R-3m (166)", "cell_ang": [[3.245, 0.0, 0.0], [1.622, 2.81, 0.0], [-1.622, -0.937, 25.819]], "atoms_ang": ["Zr 0.000 0.000 -0.021", "Zr 3.245 1.873 2.557", "Zr 0.000 0.000 5.130", "Zr 3.245 1.873 7.718", "Zr 0.000 0.000 10.305", "Zr 1.622 0.937 12.893", "Zr 3.245 1.873 15.480", "Zr 1.622 0.937 18.068", "Zr 3.245 1.873 20.641", "Zr 1.622 0.937 23.219"]}, "run_times": ["r²SCAN relaxation of the perfect crystal, in the DFT code (2 atoms): 15 s on 8 vCPUs (AMD EPYC).", "r²SCAN relaxation of a fault, with single points of it and of the perfect crystal, in the DFT code (10 atoms): 122 s on 16 vCPUs (AMD EPYC).", "PBEsol search for the perfect crystal's volume, in the DFT code (2 atoms): 27 s on 8 vCPUs (Intel Xeon).", "PBEsol single points on r²SCAN's structures, in the DFT code (10 atoms): 164 s on 16 vCPUs (Intel Xeon Platinum 8259CL).", "RPBE search for the perfect crystal's volume, in the DFT code (2 atoms): 25 s on 8 vCPUs (Intel Xeon).", "RPBE single points on r²SCAN's structures, in the DFT code (10 atoms): 116 s on 16 vCPUs (Intel Xeon Platinum 8488C).", "LDA search for the perfect crystal's volume, in the DFT code (2 atoms): 25 s on 8 vCPUs (Intel Xeon).", "LDA single points on r²SCAN's structures, in the DFT code (10 atoms): 93 s on 16 vCPUs (Intel Xeon 6975P-C)."]}